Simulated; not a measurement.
{"formula": "BaPtTe", "space_group": "P-6m2", "property": "relaxed structure and formation energy", "method": {"name": "r²SCAN+rVV10", "program": "our DFT code"}, "notes": ["A learned potential took the relaxation's first steps, and DFT finished it. No distortion of lower symmetry was looked for, except any that an order of spins or orbitals brings, so the crystal may be unstable against one.", "The values with spin–orbit coupling rest on a further run, with no atom moved. All the others leave it out. In our tests on six compounds, our DFT code and VASP differed by 0.01 eV per atom on average in the coupling's effect on the formation energy.", "The hull is built from a list of measured and predicted phases of these elements, in the same method. Most of those were relaxed by a learned potential and then loosely by DFT, which in a few left the potential's cell as it was.", "In our tests the cohesive energies of 22 transition metals missed by 0.4 eV per atom on average, and a compound carries its elements' errors in proportion.", "The states at the Fermi level are averaged over about 0.1 eV.", "The formation energy is relative to bcc Ba, fcc Pt and trigonal Te.", "Our list of phases has no other structure of this formula, so none was compared."], "structure": {"cell": {"a": 4.645, "c": 4.599}, "sites": [["Ba", "1a", 0, 0, 0], ["Pt", "1d", "1/3", "2/3", 0.5], ["Te", "1f", "2/3", "1/3", 0.5]], "relaxed_in": "r²SCAN+rVV10", "before_relaxation": {"source": "a calculated one from the Alexandria database", "space_group": "P-6m2", "cell": {"a": 4.695, "c": 4.691}, "sites": [["Ba", "1a", 0, 0, 0], ["Pt", "1d", "1/3", "2/3", 0.5], ["Te", "1f", "2/3", "1/3", 0.5]]}}, "values": {"formation_energy_eV_per_atom": -1.286, "energy_above_hull_meV_per_atom": 123, "cohesive_energy_eV_per_atom": 4.9, "band_gap_eV": 0.0, "states_at_fermi_level_per_eV_per_atom": 0.06, "unenhanced_sommerfeld_coefficient_mJ_per_K2_per_mol_of_atoms": 0.14, "density_g_per_cm3": 8.89, "volume_Å3_per_atom": 28.64, "magnetic_order": "none", "formation_energy_with_spin_orbit_eV_per_atom": -1.244, "band_gap_with_spin_orbit_eV": 0.0, "states_at_fermi_level_with_spin_orbit_per_eV_per_atom": 0.06, "dimensions_of_bonding": 3, "is_polar": false, "nearest_neighbours_Å": {"Pt–Te": 2.68, "Ba–Pt": 3.53}, "neighbours": {"Ba": "6 Pt at 3.53 Å and 6 Te at 3.53 Å [BaTe₆ trigonal prism]", "Pt": "3 Te at 2.68 Å and 6 Ba at 3.53 Å [PtTe₃ trigonal plane]", "Te": "3 Pt at 2.68 Å and 6 Ba at 3.53 Å"}, "lowest_mixture_of_other_formulas": [{"formula": "BaTe", "space_group": "Fm-3m", "share_of_atoms": 0.667, "formation_energy_eV_per_atom": -2.114, "structure_is_from": "the Materials Project"}, {"formula": "Pt", "share_of_atoms": 0.333}], "energy_above_that_mixture_meV_per_atom": 123}, "notes_on_the_results": {"notes": ["Through its 6 Te, Ba shares faces with 2 Ba, edges with 6 Ba and 6 Pt, and corners with 12 Ba (Ba–Te–Ba 135°) and 6 Pt. Through its 3 Te, Pt shares edges with 6 Ba, and corners with 6 Ba and 6 Pt (Pt–Te–Pt 120°).", "No lower state came from starting with parallel spins.", "It has no gap, as the valence and conduction bands overlap, by at least 0.66 eV.", "With spin–orbit coupling it has no gap, as the valence and conduction bands overlap by at least 0.66 eV. Without it there is none, as they overlap by at least 0.66 eV. The two overlaps come from different k-points, so a change in them needn't all be the coupling's."], "on_the_method": {"known_error": "On compounds with a large volume per atom in our tests, it missed measured formation enthalpies by 0.06 eV per atom and volumes by 1.7% on average. Its competing phases and elements may have used any of our builds. Put on one zero, their energies agreed within 0.13 meV per atom in nine of ten, but about one magnetic run in fifty ended in another state."}}, "run_times": {"relaxation_and_ground_state": ["The learned potential PET-MAD, first guess at the structure, which DFT may not use (3 atoms): 11 s on 4 vCPUs (Intel Xeon).", "Our DFT code, r²SCAN+rVV10 single point, 4 runs (3 atoms): from 7 s (8×8×8 k-mesh, light settings) to 11 s (8×8×8 k-mesh, spin-polarised, light settings) on 4 vCPUs (AMD EPYC), summing to 38 s.", "Our DFT code, r²SCAN+rVV10 relaxation (3 atoms, 8×8×8 k-mesh, 5 steps): 15 s on 4 vCPUs (AMD EPYC).", "Our DFT code, r²SCAN+rVV10 relaxation (3 atoms, 2,940 k-points, 4 steps): 13 s on 16 vCPUs (AMD EPYC).", "Our DFT code, r²SCAN+rVV10 single point with band energies, 2 runs (3 atoms, 9×9×9 k-mesh): 7 s (bands at 6 k-points) and 13 s (bands at 200 k-points) on 4 vCPUs (AMD EPYC).", "Our DFT code, r²SCAN+rVV10 single point with band energies (3 atoms, 9×9×9 k-mesh, bands at 632 k-points): 11 s on 16 vCPUs (AMD EPYC).", "Our DFT code, r²SCAN+rVV10 single point with density of states (3 atoms, 1,911 k-points): 16 s on 4 vCPUs (AMD EPYC).", "Our DFT code, r²SCAN+rVV10+SOC single point with density of states (3 atoms, 1,911 k-points): 16 s on 16 vCPUs (AMD EPYC).", "Our DFT code, r²SCAN+rVV10+SOC single point with band energies (3 atoms, 1,911 k-points, bands at 10 k-points): 13 s on 16 vCPUs (AMD EPYC).", "Together these used 21 vCPU-minutes."]}}